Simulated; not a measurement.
{"formula": "ZnGeO3", "space_group": "R3c", "property": "point defect", "of": {"defect": "Zn on Ge's site"}, "method": {"name": "r²SCAN supercell at one k-point, searched from several starting structures in PBEsol, corrected for its size, and set against HSE06's band edges", "program": "VASP 6.6.1, with our DFT code for the band edges and the permittivity, and pydefect 0.10.1 for the correction", "known_error": "This sort of defect wasn't checked systematically, but donors' levels deeper than 0.1 eV were 0.4 eV from measured ones on average, and anion vacancies' 0.6 eV, and localised holes were up to 0.8 eV too deep; formation energies were 0.5 eV off for Schottky and Frenkel pairs, nearly all in halides, and a like calculation of neutral oxygen vacancies was 0.8 eV off."}, "notes": ["Charges from 0 to −2 were calculated, in a supercell of 80 atoms whose images lie 10.0 Å apart. There, at one mean-value k-point, away from Γ, VASP relaxed twelve defect structures with PBEsol, and then, with r²SCAN, the best at each charge that the defect held. A relaxation stops, often at its first step in the second functional, once it is predicted to gain under 4 meV more in the first or 8 meV in the second, and that gain is counted. One that runs out of steps may have up to 50 meV left. The size correction (after Kumagai and Oba) uses a static permittivity of 14 to 26 by axis.", "The remaining notes are on the crystal's structure and ground state.", "The gap of an oxide of Zn, Cd, In or tetravalent Sn in r²SCAN is often half the real one."], "caution": "Some of these results are doubtful; see the notes after them.", "values": {"host_band_gap_eV": 3.68, "stable_charges": [0, -1, -2], "further_charges_may_be_stable": true, "transition_levels": [{"charges": "0/-1", "above_valence_band_eV": null, "below_conduction_band_eV": null}, {"charges": "-1/-2", "above_valence_band_eV": 1.36, "below_conduction_band_eV": 2.32, "kind": "hole localised at the defect"}], "formation_energy_with_fermi_level_at_valence_band_top_eV": {"0": null, "-1": 4.62, "-2": 5.97}, "formation_energy_with_fermi_level_in_mid_gap_eV": 2.3, "growth_for_these_energies": {"favours_the_defect": "most", "chemical_potentials_from_elements_at_0_K_eV": {"Zn": -2.31, "Ge": -3.25}, "in_equilibrium_with": ["the phases into which the crystal would decompose, in its place", "O₂ gas at 1000 K and 1 bar", "solid GeO₂ from the Materials Project", "solid Zn₂GeO₄ from Alexandria"]}, "opposite_growth": {"chemical_potentials_from_elements_at_0_K_eV": {"Zn": -0.68, "Ge": 0.0}, "in_equilibrium_with": ["the phases into which the crystal would decompose, in its place", "elemental Ge", "solid GeO₂ from the Materials Project", "solid Zn₂GeO₄ from Alexandria"], "adds_to_formation_energy_eV": 1.63}, "unpaired_electrons": {"-1": 1, "-2": 0}}, "structure": {"cell": {"a": 5.016, "c": 13.051}, "sites": [["Zn", "6a", 0, 0, 0], ["Ge", "6a", 0, 0, 0.2238], ["O", "18b", 0.0542, 0.345, 0.2967]], "relaxed_in": "r²SCAN", "starting_structure": "a calculated one from the Open Quantum Materials Database"}, "ground_state": {"method": "r²SCAN", "program": "our DFT code", "energy_above_hull_meV_per_atom": 81, "magnetic_order": "none"}, "notes_on_the_results": {"notes": ["Aligned by the mean electrostatic potential, HSE06's valence-band top lies 0.96 eV below r²SCAN's, and its conduction-band bottom 0.30 eV above r²SCAN's, whose gap is 2.42 eV with the supercell's settings. Unless it is said below, a deep level stays put while those edges move, so its depth changes by that edge's shift.", "The level (0/−1) isn't given: a further hole may well be held like the one before it, but this method can't show how deeply. At the level (−1/−2) the hole is localised on and around one Zn (one with 6 O neighbours). Its energy is taken from the orbital that it empties, in the distorted cell with that orbital filled, since r²SCAN would spread it out, and moves with the valence-band top from r²SCAN to HSE06. In our tests holes that spread this far over their neighbours came out 0.2 to 0.3 eV too deep in a cell of the usual size. It isn't known whether the defect can turn positive.", "At a charge of −2, it has 6 O at 1.97 to 2.13 Å, where Ge had 6 O at 1.87 to 1.95 Å. At a charge of −1 the defect has the localised hole. 29% of its orbital is on one Zn, with 46% in all on four O nearby. The Zn's 6 bonds to O, of 1.97 to 2.13 Å, change by between −0.09 and +0.01 Å.", "At a charge of 0 it or the atoms near it can rearrange, but the best such structure that was found misses being stable by 0.38 eV where it comes nearest: it has 6 O at 1.90 to 2.26 Å, where Ge had 6 O at 1.87 to 1.95 Å, and lies 0.3 Å off the site, and one O atom has moved 1.2 Å off its site, and two O have formed a bond of 1.51 Å.", "These energies put the crystal 81 meV per atom above its competing phases of other formulas, so it is taken as level with them, which narrows the chemical potentials' range or fixes them.", "The following capture's numbers are only for information, and aren't settled, since the carrier is loosely trapped, and in GaN such a one's emission came out 0.8 eV too low. At a charge of −1 the defect can capture an electron from the conduction-band bottom, which frees 2.32 eV. The atoms then move, by 1.5 amu^½ Å in mass-weighted distance, and give 0.62 eV to phonons, so the emission peaks at 1.70 eV. Of that relaxation, 0.32 eV is the correction for the cell's size, mostly for the ions' polarisation beyond it. The motion and its forces are only those within the cell. By the forces that set off that motion, the phonons' mean energy is 74 meV, and so the Huang–Rhys factor is 8.4. That makes the band 0.51 eV wide at half its height in the cold, and 0.54 eV at 300 K. The two states' parabolas cross 1.2 eV up, which is the classical barrier to capture without light. Any error in HSE06's gap passes into these energies.", "These further numbers aren't settled. By r²SCAN's own states, at 0, −1 and −2, without the trapped one, (0/−1) lies 0.53 eV above the valence-band top. A carrier in a wide orbital is counted from its band edge there, and moves with it from r²SCAN to HSE06. The energy of so spread a hole depends on the cell. At its one k-point, the perfect crystal's highest filled level lies 0.05 eV below the valence-band top.", "By this method a hole also traps itself in the perfect crystal, by perhaps 0.29 eV, so no more than the rest of its depth binds it to the defect.", "These numbers aren't settled, and are only for information. With the Fermi level at the valence-band top, the formation energy came out at 4.48 eV or less at a charge of 0. A bound isn't a run's energy, but that of the next charge with a weakly bound carrier added.", "O₂ is taken as no richer than at 1000 K and 1 bar, and all else is at 0 K. With the Fermi level less than 0.69 eV below the conduction-band bottom its energy is below zero, so it would form until it had pushed the Fermi level back. No growth is in equilibrium with so unstable a crystal. Its own atoms' chemical potentials are on average 0.08 eV higher than those that are used, and one element's may be many times that, which would shift the formation energies, but not the levels.", "Only the nearest neighbours are listed, so longer bonds may be left out. HSE06 often makes so wide a gap too narrow, by a few tenths of an eV or, in the widest, by over 2 eV, so levels may lie further from one edge or both than is given, and one just inside the true gap may be missed. The edges' error also passes into the formation energies of charged states, and of those with a shallow or localised carrier.", "The remaining notes are on the crystal's structure and ground state.", "Another structure of this formula, one from the Materials Project in space group R-3, lies 65 meV per atom below the crystal."]}, "run_times": {"this_property": ["Our DFT code, r²SCAN single point (10 atoms, 98 k-points): 5 s on 4 vCPUs (Intel Xeon 6975P-C).", "Our DFT code, HSE06 single point (10 atoms, 98 k-points): 15 s on 16 vCPUs (AMD EPYC).", "Our DFT code, r²SCAN single point with band energies (10 atoms, 6×6×6 k-mesh, bands at 4 k-points): 7 s on 4 vCPUs (AMD EPYC).", "Our DFT code, r²SCAN DFPT Γ-point phonons, permittivity and Born charges with their ground state (10 atoms, 162 k-points, further k-points of its own for the field's response): 2.2 min on 4 vCPUs (AMD EPYC 7R43).", "pydefect, finite-size charge corrections, 15 runs: 2 to 4 s each on 4 vCPUs, summing to 36 s.", "Its runs, timed or not, include those on the perfect crystal, and any on an element, but not those behind its hull of competing phases."]}}